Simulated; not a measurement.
{"formula": "BeP2", "space_group": "C2/c", "property": "barrier to an ion's migration", "of": {"ion": "Be", "charge": 2, "mechanism": "vacancy", "path": "the easiest that leads in all three directions"}, "method": {"name": "r²SCAN in a supercell, on paths from nudged elastic bands in the learned potential PET-MAD", "program": "The DFT code, with UPET 0.3.1 and ASE 3.30 for the paths", "known_error": "For doubly charged ions in crystals without moments we have compared only four barriers with measurements, which plain r²SCAN missed by 0.1 to 0.3 eV, three of them too low."}, "notes": ["The barrier is the least energy, above the lowest form of one isolated vacancy, at which the hops that were found join into one network in three directions. The energy to make the vacancy, its binding to other defects, and zero-point motion are left out.", "The potential's own values and the size corrections come from structures that the learned potential PET-MAD relaxed and DFT didn't. The potential was trained on r²SCAN, and has no notion of charge.", "Each energy has its own size correction, for the strain between the defect and its periodic copies, which the potential finds in a cell of 288 atoms. By a sum over point charges, the charge's interaction with its copies makes the barrier too high by about 1.2 eV divided by the static permittivity, which wasn't calculated.", "An element's sites are numbered in the order in which the structure lists them.", "Fixed settings of the search for hops, unless a run says otherwise: BFGS relaxes the defect's forms to 0.015 eV/Å or for 150 steps, whichever comes first. A band starts with 5 to 9 images between its ends, and has springs of 1 eV/Å² and the improved tangent. FIRE moves it to 0.3 eV/Å or for 25 steps, and then, with its top image climbing and looser limits for the others, to 0.04 eV/Å or for 80 steps. A band that passes a resting place is split there. A top image that hasn't settled is then moved on its own, by BFGS. A hop is given up if its ends relax to other places, if over 0.12 eV/Å is left on its top image, or if an atom jumps over 2.2 Å between images. In a larger cell BFGS relaxes each form and saddle to 0.01 eV/Å or for 110 steps, with a saddle kept from moving along its band. Any band still running 120 minutes into the search is stopped, and so is any relaxation at 180 minutes.", "Fixed settings of DFT's correction of a hop: it takes up to 10 quasi-Newton steps, which start from the potential's force constants and move no atom over 0.2 Å. They end once the next is predicted to change the energy by under 0.02 eV, or 0.06 after the last that is allowed, and that change is added. A saddle whose first forces reach 0.15 eV/Å (rms) is also tested by a step off it, if any step is left."], "caution": "Some of these results are doubtful; see the notes after them.", "structure": {"cell": {"a": 10.041, "b": 10.04, "c": 7.923, "beta": 108.42}, "sites": [["Be", "8f", 0.0835, 0.1864, 0.0765], ["Be", "8f", 0.1703, 0.4394, 0.4269], ["P", "4e", 0, 0.067, 0.25], ["P", "4e", 0, 0.5578, 0.25], ["P", "8f", 0.0807, 0.312, 0.5796], ["P", "8f", 0.1659, 0.064, 0.9158], ["P", "8f", 0.2462, 0.3122, 0.2531]], "relaxed_in": "r²SCAN", "starting_structure": "a calculated one from the Materials Project"}, "values": {"barrier_in_all_three_directions_eV": 2.58, "hops_calculated_in_DFT": [{"between": "Be2 and Be2", "length_Å": 3.67, "direction": "along [101]", "saddle_above_the_lowest_form_eV": 2.46}, {"between": "Be1 and Be1", "length_Å": 3.64, "direction": "along [1 0 −2]", "saddle_above_the_lowest_form_eV": 2.48}, {"between": "Be2 and Be1", "length_Å": 3.66, "saddle_above_the_lowest_form_eV": 2.5}, {"between": "Be2 and Be2", "length_Å": 4.14, "direction": "in the bc plane", "saddle_above_the_lowest_form_eV": 2.58}, {"between": "Be1 and Be1", "length_Å": 4.1, "saddle_above_the_lowest_form_eV": 2.75}, {"between": "Be2 and Be1", "length_Å": 4.14, "saddle_above_the_lowest_form_eV": 2.76}, {"between": "Be2 and Be1", "length_Å": 4.11, "saddle_above_the_lowest_form_eV": 2.8}, {"between": "Be1 and Be1", "length_Å": 4.12, "saddle_above_the_lowest_form_eV": 2.82}, {"between": "Be2 and Be1", "length_Å": 4.13, "saddle_above_the_lowest_form_eV": 2.83}], "energy_above_the_lowest_form_eV": {"Be2": 0.0, "Be1": 0.13}, "neighbours_of_the_moving_ion": {"at_the_limiting_saddle": "4 P at 2.08 to 2.25 Å", "nearest_other_atom_there": "P at 3.15 Å", "nearest_P_there_had_they_not_moved": "2.02 to 2.17 Å", "nearest_P_when_it_is_on_its_lattice_site": "4 at 2.13 to 2.19 Å"}, "size_correction_in_the_barrier_eV": 0.01, "by_the_learned_potential_alone": {"barrier_in_all_three_directions_eV": 2.62, "energies_along_the_limiting_hop_without_size_correction_eV": [0.01, 0.56, 1.54, 2.2, 2.61, 2.33, 1.6, 0.53, 0.0], "limiting_hop_bows_by_Å": 0.3}}, "ground_state": {"method": "r²SCAN", "program": "dft", "energy_above_hull_meV_per_atom": 0, "magnetic_order": "none"}, "notes_on_the_results": {"notes": ["The supercell has 48 atoms and repeats every 9.4 Å, with the crystal's lattice held. The vacancy is made by removing Be²⁺, against a uniform background charge, so no polaron goes with it.", "As the potential relaxes it, without DFT, the vacancy is lowest at Be2. It is 0.01 eV higher at Be1.", "The path also needs 2 other kinds of hop, with lower saddles, which this calculation left to the potential.", "On the potential's vacancy and saddle, r²SCAN found forces of 0.19 eV/Å (rms). Relaxing them in r²SCAN moved atoms by up to 0.08 Å. That took 1 step for the vacancy and 1 step for the saddle.", "The easiest path, which crosses the crystal along ⟨110⟩, or along a like direction in a separate row, takes 2.41 eV, by a calculation that rests partly on structures which only the potential relaxed.", "In the supercell the potential has 1.94 eV for the saddle that limits its own easiest path, and on the same structures, with no atom moved, a second potential, PET-OMat, has 1.89 eV.", "The search follows a limited number of forms and hops, and can miss a lower path. Of 18 candidate hops, 14 were followed to a saddle.", "The remaining notes are on the crystal's structure and ground state.", "At its size, the gap in r²SCAN is typically 20 to 40% too narrow, by our tests, and can be under half the real one."]}, "run_times": {"this_property": ["The learned potential PET-MAD, relaxations and nudged elastic bands for a vacancy's hops (47 atoms, at least 14 paths, minima and saddles relaxed again with 287 atoms): 4.0 min on 16 vCPUs (Intel Xeon).", "The learned potential PET-MAD, finite-difference Hessian to precondition DFT's steps, 11 runs (47 atoms): 24 to 39 s each on 4 vCPUs (AMD EPYC), summing to 5.4 min.", "r²SCAN single point, 34 runs (47 atoms, 1 k-point, charged cell): 5 to 11 s each on 4 vCPUs (AMD EPYC), summing to 3.8 min.", "Together these used 1.7 vCPU-hours."]}}